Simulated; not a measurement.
{"formula": "Cs2Mn(SeO4)2·6H2O", "space_group": "P2_1/c", "property": "relaxed structure and formation energy", "method": {"name": "r²SCAN+U (U = 1.7 eV on Mn)", "program": "dft", "known_error": "On oxides and halides with a U in our tests, it missed measured formation enthalpies by 0.03 eV per atom and volumes by 1% on average. Its competing phases and elements may have used any of our builds. Put on one zero, their energies agreed within 0.13 meV per atom in nine of ten, but about one magnetic run in fifty ended in another state."}, "notes": ["The hull is built from a list of measured and predicted phases of these elements, in the same method. Most of those were relaxed by a learned potential and then loosely by DFT, which in a few left the potential's cell as it was.", "The energies of the metals with a U, and of O₂, F₂ and Cl₂, each have a shift that is fitted to measured formation enthalpies.", "The formation energy leaves out zero-point energy, which matters with so much hydrogen.", "A label such as H1 counts that element's sites, in the structure's order.", "The formation energy is relative to bcc Cs, Mn's fitted energy, H₂ molecules, trigonal Se and O₂'s fitted energy.", "Our list of phases has no other structure of this formula, so none was compared.", "In our tests on oxides of divalent Mn or Ni, the gap in r²SCAN with a U was mostly too narrow, by up to 1.8 eV.", "r²SCAN+U can choose the wrong magnetic order, or give one to a crystal that really has none."], "caution": "Some of these results are doubtful; see the notes after them.", "values": {"formation_energy_eV_per_atom": -1.273, "energy_above_hull_meV_per_atom": 0, "band_gap_eV": 3.18, "gap_is_direct": false, "least_direct_gap_eV": 3.21, "density_g_per_cm3": 3.03, "volume_Å3_per_atom": 12.65, "magnetic_order": "ferromagnetic", "kind_of_order_is_decided_in_this_method": false, "net_moment_μB_per_formula_unit": 5.0, "dimensions_of_bonding": 3, "is_polar": false, "nearest_neighbours_Å": {"H–O": 0.98, "Se–O": 1.64, "Mn–O": 2.15, "Cs–O": 3.07}, "neighbours": {"Cs": "10 O at 3.07 to 3.78 Å [1 more O at 4.02 Å]", "Mn": "6 O (2 at 2.15, 2 at 2.21 and 2 at 2.22 Å) [MnO₆ octahedron]", "H1, H3 and H4": "1 O at 0.98 Å, facing 1 O at 1.75 to 1.81 Å (O–H···O 169 to 174°)", "H2, H5 and H6": "1 O at 0.98 Å, facing 1 O at 1.70 to 1.75 Å (O–H···O 170 to 175°)", "Se": "4 O (1 at 1.64, 2 at 1.65 and 1 at 1.66 Å) [SeO₄ tetrahedron]", "O1 and O3": "2 H at 0.98 Å (106 to 109° apart), 1 Mn at 2.21 to 2.22 Å and 1 Cs at 3.30 to 3.41 Å", "O2 and O6": "1 Se at 1.65 to 1.66 Å and 1 Cs at 3.07 to 3.13 Å", "O4": "1 Se at 1.64 Å and 3 Cs (1 at 3.36, 1 at 3.42 and 1 at 3.59 Å)", "O5": "2 H at 0.98 Å (105° apart), 1 Mn at 2.15 Å and 1 Cs at 3.78 Å", "O7": "1 Se at 1.65 Å and 2 Cs at 3.12 and 3.16 Å"}, "shortest_distances_of_other_pairs_Å": {"Cs–Se": 3.83}, "lowest_mixture_of_other_formulas": [{"formula": "H2O", "space_group": "Cmc2_1", "share_of_atoms": 0.553, "formation_energy_eV_per_atom": -1.094, "structure_is_from": "the Materials Project"}, {"formula": "Cs3(HSeO4)(SeO4)", "space_group": "P2_1/m", "share_of_atoms": 0.258, "formation_energy_eV_per_atom": -1.473, "structure_is_from": "the Materials Project"}, {"formula": "CsMn(SeO3)2", "space_group": "Pnma", "share_of_atoms": 0.092, "formation_energy_eV_per_atom": -1.451, "structure_is_by_analogy": true}, {"formula": "MnO2", "space_group": "P4_2/mnm", "share_of_atoms": 0.055, "formation_energy_eV_per_atom": -1.836, "structure_is_from": "the Materials Project"}, {"formula": "Mn(SeO3)2", "space_group": "P2_1/c", "share_of_atoms": 0.042, "formation_energy_eV_per_atom": -1.211, "structure_is_from": "the Materials Project"}], "energy_above_that_mixture_meV_per_atom": -2}, "measured": ["Measured at an unlisted temperature: a = 6.504 Å, b = 13.141 Å, c = 9.591 Å and β = 106.38° (Euler et al., Zeitschrift für Kristallographie - New Crystal Structures 218, 405, 2003; COD 8100516). The relaxed volume is 0.3% smaller. In the measured cell, the relaxed fractional coordinates put every atom but H within 0.05 Å of its measured place, and every H within 0.39 Å. A measured place of H is often rough, above all where it was found with X-rays, which hardly see H and put it too near the atom that it is bonded to.", "Measured: density 3.008 g/cm³ (single crystal, 293 K)."], "structure": {"cell": {"a": 6.507, "b": 13.134, "c": 9.559, "beta": 106.25}, "sites": [["Cs", "4e", 0.3516, 0.1478, 0.636], ["Mn", "2a", 0, 0, 0], ["H", "4e", 0.0145, 0.6839, 0.6548], ["H", "4e", 0.0755, 0.5983, 0.7742], ["H", "4e", 0.0961, 0.1297, 0.24], ["H", "4e", 0.3179, 0.0978, 0.2121], ["H", "4e", 0.3202, 0.64, 0.5213], ["H", "4e", 0.3415, 0.5627, 0.4031], ["Se", "4e", 0.2596, 0.643, 0.1001], ["O", "4e", 0.0073, 0.1114, 0.8272], ["O", "4e", 0.0402, 0.6843, 0.1371], ["O", "4e", 0.1659, 0.1121, 0.1648], ["O", "4e", 0.1997, 0.5709, 0.9538], ["O", "4e", 0.2986, 0.5678, 0.4934], ["O", "4e", 0.4051, 0.5747, 0.2377], ["O", "4e", 0.4053, 0.7408, 0.0773]], "relaxed_in": "r²SCAN+U (U = 1.7 eV on Mn)", "before_relaxation": {"source": "a calculated one from the Materials Project", "space_group": "P2_1/c", "cell": {"a": 6.761, "b": 13.427, "c": 9.653, "beta": 105.54}, "sites": [["Cs", "4e", 0.3551, 0.1375, 0.6273], ["Mn", "2a", 0, 0, 0], ["H", "4e", 0.0163, 0.6815, 0.652], ["H", "4e", 0.0757, 0.5994, 0.7749], ["H", "4e", 0.0827, 0.1383, 0.2344], ["H", "4e", 0.3031, 0.1083, 0.2113], ["H", "4e", 0.3069, 0.6381, 0.5208], ["H", "4e", 0.32, 0.5672, 0.3929], ["Se", "4e", 0.2559, 0.651, 0.1024], ["O", "4e", 0.0026, 0.11, 0.8268], ["O", "4e", 0.0363, 0.6899, 0.1369], ["O", "4e", 0.1564, 0.1168, 0.1629], ["O", "4e", 0.2045, 0.5802, 0.9544], ["O", "4e", 0.2794, 0.5686, 0.4846], ["O", "4e", 0.3967, 0.5824, 0.2395], ["O", "4e", 0.3989, 0.7493, 0.0828]]}}, "notes_on_the_results": {"notes": ["DFT reaches this structure both by itself and after a learned potential has taken the relaxation's first steps. No distortion of lower symmetry was looked for, except any that an order of spins or orbitals brings, so the crystal may be unstable against one.", "The lowest orders that were compared lie within 1 meV per magnetic atom of each other, so in this method the crystal would order only below about 10 K, if at all, unless other pairs of spins couple more strongly.", "The relaxed crystal is itself among the listed phases, one from the Materials Project, and the Materials Project or the COD lists a sample in its space group.", "The magnetic order is undecided, since the lowest states are too close to rank with confidence.", "Occupations of the d shells' natural orbitals, out of 1 for each spin, with U = 1.7 eV on Mn: Mn, majority 1.00 × 3, 0.99 × 2 and minority 0.08, 0.07, 0.02 × 2, 0.01.", "The band gap is indirect, from the zone-boundary point k = (0.5, 0, 0) to Γ. Both edges of the gap belong to the majority spin. The least direct gap within one spin lies at Γ. Here k is in the reciprocal axes of the conventional cell."]}, "run_times": {"relaxation_and_ground_state": ["The learned potential PET-OMat, first guess at the structure, which DFT may not use (62 atoms): 17 s on 4 vCPUs (AMD EPYC).", "r²SCAN+U single point, 12 runs (spin-polarised): from 11 s (62 atoms, 12 k-points, light settings) to 53 s (62 atoms, 48 k-points) on 16 vCPUs, summing to 5.4 min.", "r²SCAN+U relaxation, 2 runs (62 atoms, spin-polarised): 41 s (8 k-points, 6 steps) and 44 s (12 k-points, 7 steps) on 16 vCPUs (AMD EPYC).", "r²SCAN+U single point with band energies, 2 runs (62 atoms, 48 k-points, spin-polarised): 52 s (bands at 20 k-points) and 1.8 min (bands at 70 k-points) on 16 vCPUs (AMD EPYC).", "Together these used 2.5 vCPU-hours."]}}